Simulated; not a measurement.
{"formula": "C6H5Cl2N", "space_group": "P2_1/c", "property": "Bader charges", "method": {"name": "r²SCAN+rVV10, with Bader's analysis of the density", "program": "our DFT code", "known_error": "In our tests on over 100 crystals, our DFT code's and VASP's mean charges of an element differed by 0.01 e in the median, and by about 0.3 e at most, in perchlorates, where our DFT code's match a calculation with all the electrons."}, "notes": ["Sites are numbered by element in the order of the structure's list, and are given only where an element's atoms differ by 0.05 e or more.", "A Bader charge is not an oxidation state: in a salt it's usually smaller, and in an alloy it also counts how the atoms share the space.", "Our own script averages the atoms' charges, and gives any maximum of the density on a bond between two like atoms of a non-metal or metalloid to those atoms.", "The remaining notes are on the crystal's structure and ground state.", "In a crystal of molecules, the gap in r²SCAN+rVV10 was typically 35 to 45% narrower than by G₀W₀ in our tests."], "values": {"mean_charges_e": {"C": 0.11, "H": 0.22, "N": -1.24, "Cl": -0.27}, "charges_of_unlike_sites_e": {"C1": 0.03, "C2": 0.03, "C3": 0.05, "C4": 0.03, "C5": 0.5, "C6": 0.03, "H1": 0.09, "H2": 0.08, "H3": 0.07, "H4": 0.45, "H5": 0.43}, "mean_basin_volumes_Å3": {"C": 9.8, "H": 5.1, "N": 15.4, "Cl": 28.9}}, "structure": {"cell": {"a": 12.944, "b": 3.736, "c": 18.442, "beta": 134.95}, "sites": [["C", "4e", 0.1022, 0.1303, 0.1595], ["C", "4e", 0.1117, 0.0405, 0.2371], ["C", "4e", 0.2205, 0.2199, 0.6828], ["C", "4e", 0.2426, 0.1064, 0.3373], ["C", "4e", 0.3536, 0.154, 0.7841], ["C", "4e", 0.3621, 0.245, 0.8619], ["H", "4e", 0.002, 0.0826, 0.0802], ["H", "4e", 0.0202, 0.5796, 0.7195], ["H", "4e", 0.4631, 0.1998, 0.9411], ["H", "4e", 0.4516, 0.6356, 0.2523], ["H", "4e", 0.4467, 0.0798, 0.1221], ["N", "4e", 0.4729, 0.0214, 0.8066], ["Cl", "4e", 0.2043, 0.1038, 0.5839], ["Cl", "4e", 0.2573, -0.0015, 0.4363]], "relaxed_in": "r²SCAN+rVV10", "starting_structure": "a measured one from the Crystallography Open Database"}, "ground_state": {"method": "r²SCAN+rVV10", "program": "our DFT code", "energy_above_hull_meV_per_atom": 274, "magnetic_order": "none"}, "run_times": {"this_property": ["Our DFT code, r²SCAN+rVV10 single point with Bader charges (56 atoms, 56 k-points): 43 s on 16 vCPUs (Intel Xeon)."]}}